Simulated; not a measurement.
{"formula": "GaVO4", "space_group": "Pnc2", "property": "electronic permittivity and Born charges", "method": {"name": "HSE06 perturbation theory, with the ions held, on the structure from r²SCAN", "program": "dft", "known_error": "In our tests of HSE06 on 19 crystals without moments, the electronic permittivity was typically 2% from the measured one, and at worst 35% too low."}, "notes": ["The indices and the reflectance, at normal incidence, hold well below the gap and above the vibrations, and the polarisability is by Clausius and Mossotti's relation. A single permittivity is a mean over directions, and the single index and the reflectance follow from the mean electronic permittivity. The principal indices are listed lowest first, and the birefringence is their spread.", "Tensors have x along a and y in the plane of a and b, and a Born tensor is that of the atom at its site's listed position, with a row for each direction of the field. An element's sites are numbered in the structure's order.", "The structure's stability wasn't tested in HSE06.", "The remaining notes are on the crystal's structure and ground state.", "In our tests on thirteen oxides of pentavalent V, the gap in r²SCAN was from 13% narrower than the measured one to 30% wider, and more often wider."], "structure": {"cell": {"a": 4.766, "b": 4.408, "c": 5.573}, "sites": [["Ga", "2a", 0, 0, 0], ["V", "2b", 0.5, 0, 0.3549], ["O", "4c", 0.1861, 0.2186, 0.2766], ["O", "4c", 0.3393, 0.7435, 0.5409]], "relaxed_in": "r²SCAN", "starting_structure": "a calculated one from the Alexandria database"}, "values": {"electronic_permittivity": 5.59, "refractive_index": 2.36, "principal_refractive_indices": [2.225, 2.394, 2.467], "birefringence": 0.243, "reflectance_below_the_gap": 0.164, "electronic_polarisability_Å3_per_formula_unit": 8.45, "electronic_permittivity_tensor": [[5.73, 0, 0], [0, 6.09, 0], [0, 0, 4.95]], "born_charges_e": [{"site": "Ga", "mean": 4.04, "tensor": [[4.9, 0.91, 0], [-0.51, 3.93, 0], [0, 0, 3.3]]}, {"site": "V", "mean": 5.84, "tensor": [[5.19, -0.79, 0], [0.7, 7.15, 0], [0, 0, 5.18]]}, {"site": "O1", "mean": -2.44, "tensor": [[-3.2, 1.1, -0.47], [1.32, -2.28, -0.1], [-0.44, -0.06, -1.85]]}, {"site": "O2", "mean": -2.5, "tensor": [[-1.85, -0.8, 0.41], [-1.25, -3.26, 1.84], [0.76, 1.56, -2.39]]}]}, "ground_state": {"method": "r²SCAN", "program": "dft", "energy_above_hull_meV_per_atom": 43, "magnetic_order": "none"}, "notes_on_the_results": {"notes": ["The remaining notes are on the crystal's structure and ground state.", "The crystal lies 43 meV per atom above another structure of this formula, one built by analogy with a form of InVO₄, in space group Cmcm."]}, "run_times": {"this_property": ["HSE06 single point (12 atoms, 36 k-points): 10 s on 16 vCPUs (Intel Xeon).", "HSE06 DFPT permittivity and Born charges with their ground state (12 atoms, 36 k-points, further k-points of its own for the field's response): 28 s on 16 vCPUs (Intel Xeon).", "Together these used 10 vCPU-minutes."]}}